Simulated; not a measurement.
{"formula": "Nb3Sb2Te5", "space_group": "I-43m", "property": "dielectric response", "method": {"name": "r²SCAN perturbation theory, at 0 K", "program": "dft", "known_error": "In our tests against measurements, in r²SCAN, electronic permittivities over 5, in transition metals' compounds, were typically 16% too high (12 crystals), and static ones from 20 to 40 were 16% off (20, mostly measured at room temperature)."}, "notes": ["In our tests on crystals that have gaps under 1.5 eV and no Pb or Bi, the electronic permittivity was up to 40% off.", "The indices and the reflectance, at normal incidence, hold well below the gap and above the vibrations, and the polarisability is by Clausius and Mossotti's relation.", "Tensors have x along a and y in the plane of a and b, and a Born tensor is that of the atom at its site's listed position, with a row for each direction of the field. An element's sites are numbered in the structure's order.", "The listed frequencies are harmonic, at Γ and transverse, with each degenerate set given once. Stability away from Γ wasn't calculated.", "The static permittivity is for a cell that keeps its shape, so it leaves out any part from a piezoelectric strain.", "The values leave out spin–orbit coupling."], "caution": "Some of these results are doubtful; see the notes after them.", "values": {"static_permittivity": 24.2, "electronic_permittivity": 21.6, "ionic_permittivity": 2.58, "refractive_index": 4.65, "principal_refractive_indices": [4.648, 4.648, 4.648], "birefringence": 0.0, "reflectance_below_the_gap": 0.417, "electronic_polarisability_Å3_per_formula_unit": 50.4, "static_permittivity_tensor": [[24.2, 0, 0], [0, 24.2, 0], [0, 0, 24.2]], "electronic_permittivity_tensor": [[21.6, 0, 0], [0, 21.6, 0], [0, 0, 21.6]], "born_charges_e": [{"site": "Nb", "mean": -2.94, "tensor": [[-3.0, 0, 0], [0, -2.91, -0.08], [0, -0.08, -2.91]]}, {"site": "Sb", "mean": 2.41, "tensor": [[2.41, 0.15, 0.15], [0.15, 2.41, 0.15], [0.15, 0.15, 2.41]]}, {"site": "Te1", "mean": 1.49, "tensor": [[1.49, 0.31, 0.31], [0.31, 1.49, 0.31], [0.31, 0.31, 1.49]]}, {"site": "Te2", "mean": 0.34, "tensor": [[-0.47, 0, 0], [0, 0.75, 0.01], [0, -0.01, 0.75]]}], "infrared_active_frequencies_cm-1": [111, 118, 130, 147, 150, 154, 199, 223, 229], "permittivity_that_each_adds": [0.41, 0.01, 0.59, 0.0, 0.2, 0.01, 0.15, 1.01, 0.19], "other_optical_frequencies_cm-1": [73, 98, 108, 115, 119, 127, 128, 145, 170, 176, 214, 224, 238, 246], "highest_polar_longitudinal_frequency_cm-1": 232}, "structure": {"cell": {"a": 9.892}, "sites": [["Nb", "12e", 0.3429, 0, 0], ["Sb", "8c", 0.1659, 0.1659, 0.1659], ["Te", "8c", 0.3368, 0.3368, 0.3368], ["Te", "12d", 0.25, 0.5, 0]], "relaxed_in": "r²SCAN", "starting_structure": "a calculated one from the Materials Project"}, "ground_state": {"method": "r²SCAN", "program": "dft", "energy_above_hull_meV_per_atom": 6, "magnetic_order": "none"}, "notes_on_the_results": {"notes": ["The k-mesh may be coarse for the vibrations. It wasn't refined further, since a small error in their forces would change the static permittivity by under 4%.", "The least direct gap is only 1.24 eV in r²SCAN, whose gaps are usually too narrow, so the electronic permittivity and the figures that follow from it may be too large. In our tests r²SCAN's ε∞ was 7% above measurement in GaAs, but 29% in Cu₂O, whose band edge has d states.", "Of the 2.58 that the ions add to the mean permittivity, 1.01 comes from the vibration at 223 cm⁻¹ (kinetic energy 74% Nb, 15% Te and 11% Sb), 0.59 from that at 130 cm⁻¹ (74% Te and 16% Nb) and 0.41 from that at 111 cm⁻¹ (68% Te and 23% Sb). The polar vibrations' mean frequency, weighted by what each adds and taken over inverse squares, is 156 cm⁻¹.", "The lowest optical vibration's kinetic energy is 50% Sb and 50% Te, and the highest one's 99% Nb.", "The remaining notes are on the crystal's structure and ground state.", "Without spin–orbit coupling, a narrow gap in r²SCAN of a compound of Sb, Te, Hg or Tl can be too wide as well as too narrow."]}, "run_times": {"this_property": ["r²SCAN DFPT Γ-point phonons, permittivity and Born charges with their ground state (20 atoms, 4×4×4 k-mesh, further k-points of its own for the field's response): 3.5 min on 16 vCPUs (AMD EPYC)."]}}